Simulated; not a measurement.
{"film": "amorphous InGaZnO₄", "defect": "an oxygen vacancy", "method": "Plane-wave PAW DFT in VASP 6.6.1, with the potentials In_d, Ga_d_GW, Zn, O and H, at 450 eV, in a periodic amorphous cell of about 72 metal atoms, made self-consistent at the one k-point (¼, ¼, ¼). Each run begins with a rough one in PBEsol, which in a charged cell gives a BRMIX warning, as it starts from neutral atoms. Every run is a single point at a structure that r²SCAN relaxed in our DFT code, in a cell that a learned potential had quenched. A defect's structure is a minimum from a search about one site. It needn't be the lowest there, nor its charge the stable one. The cell has one defect for about 100 O, and a uniform background cancels any charge. Its O are matched to the perfect film's by the least movement, which also names any vacant site, and a distance from the defect is from the nearest of that site and its H. r²SCAN and LAK are meta-GGAs, and HSE06 is a screened hybrid. A hyperfine coupling, as ESR or ENDOR sees it, is between the cell's one unpaired electron and a nucleus, with the atoms at rest, scalar relativity and no spin–orbit coupling. It has an isotropic (Fermi contact) part and a dipolar one, and its principal values include both. The core's polarisation is included for O, and left out for the metals. The nuclear g-factors are 5.586 for ¹H, −0.758 for ¹⁷O, 1.231 for ¹¹⁵In, 1.344 for ⁶⁹Ga and 0.350 for ⁶⁷Zn, from PySCF's table. An atom's spin is that within its own sphere, so the atoms' spins add up to less than one, and H's small sphere holds only about 37% of a neutral H atom's. The spread is the share of the atoms over which the spin lies, by the participation ratio of their spins' sizes. The pattern's standard deviation is that in field of all the ESR lines together, resolved splittings included, from the couplings of all the cell's In, Ga and H, taken as those isotopes, over all directions, at a g of 2 and in a much greater field. It isn't one line's width, and where one nucleus gives most of it, ESR may see separate lines. In, Ga and Zn count as bonded to O within 2.65, 2.35 and 2.5 Å, and to H within 2.45, 2.2 and 2.25, and H to O within 1.3.", "film's_making": "The film is modelled by 8 cubic, periodic and stoichiometric cells of 168 atoms, with no surface and no hydrogen of their own. A learned potential cooled each from a melt, at 10 K/ps from 1,900 to 700 K, at no pressure. r²SCAN relaxed the cells to zero pressure, though a cube keeps a shear stress of about 1 GPa, and aged them: it put a vacancy (neutral, and +2) or a proton at each O, or a hydride beside each metal atom, relaxed, undid that and relaxed again, and kept any form that was over 0.04 eV lower with no O–O or metal–metal bond. A wider search can still find lower ones. A sputtered or ALD film isn't made so, and its structure may differ.", "known_errors": "Such a form is almost never the stable one, and many sites have none. Of about 2,100, 99% lay over the mean of the two neighbouring charges in HSE06, and a neutral H atom by 1.7 to 3.2 eV. In eight small radicals in r²SCAN, each element's largest principal values were on average within 3% of those of PySCF with all electrons. In another, whose spin lies in a p orbital of O, r²SCAN's isotropic part there was 50% too large, and HSE06's 4%. At a Zn with spin in its d shell, the core's term that is left out can exceed the isotropic coupling. In six defects' cells in r²SCAN, four k-points moved the largest isotropic coupling by at most 3%, though in three the gap closed, so a larger cell, which wasn't tried, might not hold the electron so. LAK's and HSE06's values are at r²SCAN's structure, and would differ at their own. No second code has repeated a film.", "lab_check": "Against the largest principal values at ten nuclei, of interstitial Zn in ZnSe, H in CaF₂, muonium in MgO and the radicals ZnH, GaO and InO, HSE06's median miss was 5%, with eight within 30%, which passes our bars of 15% and three quarters. r²SCAN's was 5%, and LAK's 6%. But the only Ga and In among them, in GaO and InO, were 46 and 68% too small in HSE06, 30 and 44% in r²SCAN, and 10 and 12% in LAK. We found no measured coupling of a vacancy, or in a film.", "series": "Hyperfine couplings: oxygen vacancies in amorphous InGaZnO₄", "cell": {"name": "cell 1, site 119, from a later search", "atoms_with_no_defect": "In24 Ga24 Zn24 O96", "side_Å": 12.93, "film's_density_g/cm³": 5.84}, "charge": "+1", "metals_about_the_vacant_site_in_the_perfect_film": "In2GaZn", "atoms_within_4_Å_of_the_defect_or_described_below,_by_their_numbers_in_this_cell,_xyz_in_Å": "the vacant site: 0.00 0.00 0.00; In 14: 0.04 -1.17 -1.39; In 6: -1.97 0.48 0.51; Ga 30: 1.06 1.06 1.50; O 128: 1.32 -0.74 1.51; O 105: 0.28 0.77 -2.24; O 80: 1.72 1.94 0.01; O 104: -1.61 -1.36 1.53; Zn 57: 0.08 -2.26 1.43; O 97: -0.65 1.37 2.21; O 142: -1.85 2.25 -0.66; O 89: 0.70 -3.00 -0.40; In 18: 2.33 0.94 -1.85; O 88: 2.15 -1.28 -2.04; Ga 37: -0.76 2.28 -2.15; O 112: -1.33 -1.75 -2.77; O 150: -3.47 -0.73 -0.65; Ga 40: 2.96 -1.08 2.29; O 74: 2.19 1.67 2.80; Ga 26: 1.36 3.72 -0.38; In 1: -2.57 -2.16 3.21; In 22: 2.91 -2.85 -0.74", "electrons": "one more than O²⁻, OH⁻, H⁻ and H₂ need", "energy_over_the_mean_of_the_two_neighbouring_charges'_forms_in_HSE06_in_dft,_which_is_positive_if_this_form_is_never_the_stable_one_eV": -0.08, "spin's_spread": {"r²SCAN": 0.061, "LAK": 0.055, "HSE06": 0.051}, "atom_with_the_most_spin_in_its_sphere": {"r²SCAN": "In 14", "LAK": "In 14", "HSE06": "In 14"}, "nuclei,_which_are_any_H_and_the_atoms_with_the_most_spin_or_contact_density": [{"nucleus": "¹¹⁵In of atom 14", "neighbours": "O at 2.03, 2.13, 2.18 and 2.20 Å; nearest metal Zn at 3.03 Å", "from_the_defect_Å": 1.82, "in_the_perfect_film": "O at 2.01, 2.05, 2.14, 2.15 and 2.18 Å; nearest metal In at 3.07 Å", "moved_from_there_Å": 0.41, "spin_in_s,_p_and_d": {"r²SCAN": "0.079 0.064 0.008", "LAK": "0.085 0.074 0.006", "HSE06": "0.093 0.065 0.009"}, "isotropic_coupling_MHz": {"r²SCAN": 2459, "LAK": 2531, "HSE06": 2613}, "principal_values_MHz": {"r²SCAN": [2387, 2391, 2598], "LAK": [2449, 2455, 2687], "HSE06": [2534, 2540, 2765]}}, {"nucleus": "¹⁷O of atom 105", "neighbours_(and_how_many_O_each_metal_has)": "Ga at 1.84 Å (4 O), In at 2.09 Å (5 O), In at 2.13 Å (4 O)", "from_the_defect_Å": 2.38, "in_the_perfect_film": "Ga at 1.86 Å (4 O), In at 2.09 Å (5 O), In at 2.14 Å (5 O)", "moved_from_there_Å": 0.45, "spin_in_s,_p_and_d": {"r²SCAN": "0.008 0.077 0.000", "LAK": "0.008 0.080 0.000", "HSE06": "0.008 0.076 0.000"}, "isotropic_coupling_MHz": {"r²SCAN": -67, "LAK": -70, "HSE06": -70}, "principal_values_MHz": {"r²SCAN": [-52, -52, -97], "LAK": [-55, -56, -100], "HSE06": [-54, -54, -101]}}, {"nucleus": "¹¹⁵In of atom 6", "neighbours": "O at 2.06, 2.13, 2.13, 2.24 and 2.33 Å; nearest metal In at 3.22 Å", "from_the_defect_Å": 2.09, "in_the_perfect_film": "O at 2.07, 2.10, 2.12, 2.17, 2.27 and 2.33 Å; nearest metal Ga at 3.11 Å", "moved_from_there_Å": 0.06, "spin_in_s,_p_and_d": {"r²SCAN": "0.041 0.029 0.011", "LAK": "0.042 0.032 0.010", "HSE06": "0.046 0.031 0.011"}, "isotropic_coupling_MHz": {"r²SCAN": 1235, "LAK": 1152, "HSE06": 1288}, "principal_values_MHz": {"r²SCAN": [1196, 1200, 1309], "LAK": [1109, 1111, 1235], "HSE06": [1246, 1249, 1368]}}, {"nucleus": "¹⁷O of atom 104", "neighbours_(and_how_many_O_each_metal_has)": "Zn at 1.92 Å (4 O), In at 2.09 Å (5 O), In at 2.13 Å (5 O)", "from_the_defect_Å": 2.6, "in_the_perfect_film": "Zn at 1.94 Å (5 O), In at 2.04 Å (5 O), In at 2.17 Å (6 O)", "moved_from_there_Å": 0.17, "spin_in_s,_p_and_d": {"r²SCAN": "0.009 0.048 0.000", "LAK": "0.009 0.051 0.000", "HSE06": "0.010 0.046 0.000"}, "isotropic_coupling_MHz": {"r²SCAN": -81, "LAK": -81, "HSE06": -86}, "principal_values_MHz": {"r²SCAN": [-71, -72, -100], "LAK": [-72, -72, -100], "HSE06": [-76, -77, -105]}}, {"nucleus": "¹¹⁵In of atom 1", "neighbours": "O at 2.05, 2.08, 2.09, 2.11 and 2.30 Å; nearest metal Zn at 3.06 Å", "from_the_defect_Å": 4.64, "in_the_perfect_film": "O at 2.04, 2.06, 2.07, 2.11 and 2.32 Å; nearest metal Zn at 3.02 Å", "moved_from_there_Å": 0.05, "spin_in_s,_p_and_d": {"r²SCAN": "0.006 0.005 0.002", "LAK": "0.005 0.006 0.002", "HSE06": "0.006 0.006 0.002"}, "isotropic_coupling_MHz": {"r²SCAN": 166, "LAK": 148, "HSE06": 151}, "principal_values_MHz": {"r²SCAN": [159, 160, 180], "LAK": [140, 141, 163], "HSE06": [143, 144, 165]}}, {"nucleus": "¹¹⁵In of atom 22", "neighbours": "O at 2.08, 2.12, 2.18, 2.19 and 2.24 Å; nearest metal Zn at 3.24 Å", "from_the_defect_Å": 4.14, "in_the_perfect_film": "O at 2.10, 2.11, 2.18, 2.20 and 2.20 Å; nearest metal Zn at 3.28 Å", "moved_from_there_Å": 0.1, "spin_in_s,_p_and_d": {"r²SCAN": "0.003 0.000 0.000", "LAK": "0.002 0.000 0.000", "HSE06": "0.003 0.000 0.000"}, "isotropic_coupling_MHz": {"r²SCAN": 90.9, "LAK": 65.2, "HSE06": 76.7}, "principal_values_MHz": {"r²SCAN": [90.0, 90.3, 92.4], "LAK": [64.4, 64.6, 66.6], "HSE06": [75.7, 76.1, 78.4]}}], "ESR_pattern's_standard_deviation_mT": {"whole": {"r²SCAN": 283.4, "LAK": 286.2, "HSE06": 299.8}, "without_the_nucleus_that_adds_most": {"r²SCAN": 128.7, "LAK": 119.7, "HSE06": 133.6}}, "run_times": ["r²SCAN single point with spin, and hyperfine couplings, in VASP (167 atoms): 1,435 s on 16 vCPUs (AMD EPYC).", "LAK single point with spin, and hyperfine couplings, in VASP (167 atoms): 2,973 s on 16 vCPUs (AMD EPYC).", "HSE06 single point with spin, and hyperfine couplings, in VASP (167 atoms): 3,838 s on 32 vCPUs (AMD EPYC)."]}